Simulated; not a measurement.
{"formula": "Ca3Al2P4", "space_group": "C2/c", "property": "surface energy and band edges", "of": {"face": "(1 1 0)", "termination": "AlP, with Ca at 0.18 Å beneath it as cut"}, "method": {"name": "r²SCAN on a slab, with HSE06 for the band edges that are marked so", "program": "dft", "known_error": "In our tests on ten faces, ionisation energies were on average 0.4 eV off in HSE06 and 0.8 in r²SCAN, and up to 1.1 and 1.7 too low (MgO), and seven faces' affinities 0.3 and 0.4 eV off on average, and up to 0.9 and 1.2; the surface energy is untested."}, "notes": ["The cut breaks 11.6 Ca–P (2.84 to 2.93 Å) and 3.9 Al–P (2.41 Å) bonds per nm², for the two new faces together.", "The slab is bare and stoichiometric. A learned potential (PET-OMat) chose its cut and starting positions, from which r²SCAN relaxed it, with its middle held. A reconstruction may have been missed.", "The remaining notes are on the crystal's structure and ground state.", "The gap in r²SCAN is typically 20 to 30% too narrow, by our tests."], "structure": {"cell": {"a": 12.631, "b": 9.821, "c": 6.46, "beta": 90.39}, "sites": [["Ca", "4e", 0, 0.0986, 0.25], ["Ca", "8f", 0.1206, 0.3708, 0.972], ["Al", "8f", 0.2037, 0.124, 0.5892], ["P", "8f", 0.1136, 0.3281, 0.4765], ["P", "8f", 0.1558, 0.0859, 0.9359]], "relaxed_in": "r²SCAN", "starting_structure": "a calculated one from the Materials Project", "slab": {"atoms": 54, "thickness_A": 23.3, "surface_cell": {"a": 6.46, "b": 8.0, "gamma": 89.7}}}, "values": {"surface_energy_J_per_m2": 0.92, "ionisation_energy_eV": 4.11, "electron_affinity_eV": 2.56, "ionisation_energy_hse06_eV": 4.3, "electron_affinity_hse06_eV": 2.38, "gap_at_face_eV": 1.56, "tensile_surface_stress_averaged_over_directions_N_per_m": 0.9, "outer_atoms_move_out_from_slab_middle_A": {"Al": -0.41, "P": 0.15}}, "ground_state": {"method": "r²SCAN", "program": "dft", "energy_above_hull_meV_per_atom": 0, "magnetic_order": "none"}, "notes_on_the_results": {"notes": ["Another cut of this face gives 0.94 J/m²."]}, "run_times": {"this_property": ["The learned potential PET-OMat, first guess at the structure, which DFT may not use (18 atoms): 8 s on 4 vCPUs (AMD EPYC).", "The learned potential PET-OMat, screening and relaxations of candidate slabs, 3 runs (at most 128 atoms): from 92 s (1 face) to 4.4 min (13 faces) on 16 vCPUs (AMD EPYC), summing to 8.6 min.", "r²SCAN relaxation in a fixed cell (72 atoms, 4 k-points, cell with vacuum, 6 steps): 4 s on one H100 GPU.", "r²SCAN relaxation in a fixed cell (72 atoms, 6 k-points, cell with vacuum, 5 steps): 75 s on 16 vCPUs (AMD EPYC).", "r²SCAN single point, 2 runs (72 atoms, 6 k-points, cell with vacuum): 4 to 5 s each on one H100 GPU.", "r²SCAN single point (18 atoms, 54 k-points): 15 s on 4 vCPUs (Intel Xeon 6975P-C).", "r²SCAN single point (36 atoms, 24 k-points): 11 s on 16 vCPUs (Intel Xeon).", "r²SCAN relaxation in a fixed cell, 6 runs (cell with vacuum): from 18 s (36 atoms, 9 k-points, 5 steps) to 2.2 min (108 atoms, 6 k-points, 6 steps) on 16 vCPUs (AMD EPYC), summing to 4.9 min.", "r²SCAN single point, 14 runs: from 16 s (72 atoms, 2 k-points, cell with vacuum) to 4.5 min (108 atoms, 28 k-points, cell with vacuum) on 16 vCPUs (AMD EPYC), summing to 14 min.", "r²SCAN single point, 4 runs: from 10 s (18 atoms, 36 k-points) to 30 s (36 atoms, 4 k-points, cell with vacuum) on 4 vCPUs (AMD EPYC), summing to 83 s.", "r²SCAN single point with band energies, 4 runs (cell with vacuum): from 46 s (54 atoms, 12 k-points, bands at 20 k-points) to 3.3 min (108 atoms, 6 k-points, bands at 17 k-points) on 16 vCPUs (AMD EPYC), summing to 7.1 min.", "r²SCAN single point with band energies, 2 runs (18 atoms, bands at 1 k-point): 12 s (30 k-points) and 15 s (36 k-points) on 4 vCPUs (AMD EPYC).", "HSE06 single point with band energies (18 atoms, 36 k-points, bands at 1 k-point): 20 s on 16 vCPUs (AMD EPYC).", "HSE06 single point, 4 runs (cell with vacuum): from 26 s (36 atoms, 4 k-points) to 97 s (72 atoms, 2 k-points) on 16 vCPUs (AMD EPYC), summing to 3.8 min.", "Together these used 11 vCPU-hours and 13 s of an H100.", "These runs were for 5 cuts of its faces together."]}}